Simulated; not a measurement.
{"formula": "K6SnF12", "space_group": "R-3", "property": "Mössbauer parameters", "of": {"nucleus": "119Sn"}, "method": {"name": "r²SCAN", "program": "dft", "known_error": "In our tests its isomer shifts missed 27 measured ones by 0.12 mm/s on average, and its splittings were typically a quarter off, and too large for tin(II)."}, "notes": ["The parameters are for atoms at rest. Velocities are for the γ ray of 23.87 keV. The splitting has the sign of eQVzz, for the excited level's tabulated quadrupole moment Q of −132 mb (Stone, IAEA, INDC(NDS)-0833, 2021).", "The hyperfine field rests on the calculated magnetic order, leaves out its orbital and dipolar parts, and isn't given as a value. At Sb in Pd₂MnSb it was 15% too large (Phys. Rev. C 13, OSTI 7362589).", "The isomer shift is against CaSnO₃ or SnO₂, from the density at the nucleus by a straight line that is fitted to the measured shifts of 27 sites. How well it ranks similar crystals hasn't been tested.", "Spin–orbit coupling is left out, which can move the gradients at and beside Sn. In our tests it moved some heavy elements' by next to nothing, and Bi's in Bi₂Se₃ by over half.", "The gradients are those of the magnetic state, whose order, uneven filling of the orbitals or slight distortion can give a site a gradient or an asymmetry that the structure's symmetry forbids.", "The remaining notes are on the crystal's structure and ground state.", "r²SCAN can give a metal moments that are too large, or that the real one lacks, and can choose the wrong order."], "caution": "The crystal's structure or ground state is in some doubt; see the notes after the results.", "structure": {"cell": {"a": 11.016, "c": 10.381}, "sites": [["K", "18f", 0.0722, 0.2634, 0.6505], ["Sn", "3a", 0, 0, 0], ["F", "18f", 0.0459, 0.1674, 0.8948], ["F", "18f", 0.0708, 0.2521, 0.3961]], "relaxed_in": "r²SCAN", "starting_structure": "a calculated one from the Alexandria database"}, "values": {"sites": {"Sn": {"isomer_shift_mm_per_s": -0.26, "quadrupole_splitting_mm_per_s": -0.27, "Vzz_1e21_V_per_m2": 3.29, "asymmetry": 0, "Vzz_axis": "along c", "contact_hyperfine_field_T": null}}}, "ground_state": {"method": "r²SCAN", "program": "dft", "energy_above_hull_meV_per_atom": 54, "magnetic_order": "ferromagnetic", "kind_of_order_is_decided_in_this_method": false}, "notes_on_the_results": {"notes": ["At Sn the calculation gives a contact hyperfine field of zero.", "By Löwdin's projections, Sn's valence shell holds 0.72 s and 1.22 p electrons, of which the p orbital along the axis of Vzz holds 0.39 electrons, and the two across it 0.42 each on average. These counts move charge from anions to cations, so they compare only between sites with like neighbours, and to about 0.03 electron. In our tests an imbalance of under 0.2 electron followed the gradient poorly. In a few test crystals an s electron was worth about +3.6 mm/s of shift, and a p electron −0.4.", "The remaining notes are on the crystal's structure and ground state.", "The magnetic order is undecided, since the lowest states are too close to rank with confidence.", "The ground state's Fermi level lies less than 0.1 eV above a gap of about 1.1 eV, with 1 electron between them for every 19 atoms, and less than 0.1 eV below a gap of about 4.6 eV, with 2 holes between them for every 19 atoms. The crystal's carriers and moments are those of holes in its anions' p bands. A functional without exact exchange spreads such holes too far, and so can a hybrid on the same symmetric structure. A real crystal would probably trap them, on single anions or in bonds between two, and not be a magnetic metal."]}, "run_times": {"this_property": ["r²SCAN single point with electric field gradients, 2 runs (19 atoms, spin-polarised): 57 s (275 k-points) and 1.9 min (540 k-points) on 16 vCPUs (Intel Xeon).", "r²SCAN single point (19 atoms, 324 k-points, spin-polarised): 88 s on 16 vCPUs (Intel Xeon).", "Together these used 70 vCPU-minutes."]}}